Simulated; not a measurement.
{"formula": "LiNiPdO4", "space_group": "Imma", "property": "refractive index and optical absorption", "method": {"name": "r²SCAN+U by independent particles, moved to HSE06's gap, without excitons, local fields, phonons or spin–orbit coupling", "program": "dft", "known_error": "We have no test on magnets, and in our tests on 54 other crystals with direct gaps over 1.2 eV, it missed the refractive index measured below the gap by 3% on average."}, "notes": ["HSE06 can hold up moments and open a false gap in a compound that is really a metal, as many with one d electron or a mixed valence are.", "The onsets share the error of HSE06's gap. In our tests on 44 magnetic insulators of 3d metals, HSE06 missed the measured gap, mostly an edge of absorption, by 0.7 eV on average, and was usually too wide.", "Coordinates of k are in the reciprocal axes of the conventional cell.", "The remaining notes are on the crystal's structure and ground state.", "In our tests on oxides, the gap in r²SCAN with a U missed measured ones by 0.5 eV on average, and was about as often too wide as too narrow.", "r²SCAN+U can choose the wrong magnetic order, or give one to a crystal that really has none."], "caution": "Some of these results are doubtful; see the notes after them.", "values": {"refractive_index_at_long_wavelengths": 2.5, "electronic_permittivity": 6.25, "refractive_index_at_589_nm": 2.72, "refractive_index_at_589_nm_by_polarisation": {"along a": 2.76, "along b": 2.81, "along c": 2.58}, "birefringence_at_long_wavelengths": 0.226, "birefringence_at_589_nm": 0.233, "abbe_number": null, "onset_of_direct_absorption_at_1_per_μm_eV": 2.45, "onset_above_band_gap_eV": 0.38, "onset_of_direct_absorption_at_10_per_μm_eV": 3.06, "direct_absorption_at_589_nm_per_μm": 0, "efficiency_of_an_ideal_solar_cell_0.5_μm_thick_by_direct_absorption_percent": 11.5}, "structure": {"cell": {"a": 5.638, "b": 5.969, "c": 8.535}, "sites": [["Li", "4e", 0, 0.25, 0.6391], ["Ni", "4c", 0.25, 0.25, 0.25], ["Pd", "4a", 0, 0, 0], ["O", "8h", 0, 0.0366, 0.2326], ["O", "8i", 0.2349, 0.25, 0.0042]], "relaxed_in": "r²SCAN+U (U = 2.4 eV on Ni)", "starting_structure": "a calculated one from the Alexandria database"}, "ground_state": {"method": "r²SCAN+U", "program": "dft", "energy_above_hull_meV_per_atom": 0, "magnetic_order": "ferromagnetic", "kind_of_order_is_decided_in_this_method": false}, "notes_on_the_results": {"notes": ["Every transition is moved up by 1.65 eV, which makes the least direct gap 2.34 eV, as in HSE06. The band gap in HSE06 is 2.07 eV, and without phonons nothing is absorbed between the two.", "The transition across r²SCAN+U's least direct gap, at a point near k = (0.5, 0.21, 0.5), is forbidden or nearly so: its Kane energy 2|p|²/m is under 0.01 eV. The first transition at that point whose mean Kane energy is 1 eV or more lies 2.53 eV higher.", "Some polarisation reaches 1 per μm at 2.41 eV, and at 2.52 eV all of them do, a spread of 0.11 eV. By axis, it is first reached at 2.51 eV along a, 2.52 eV along b and 2.41 eV along c.", "Up to 9 eV, the mean ε₂, smoothed by 0.1 eV, has peaks of 1.5 at 2.7 eV and 12 at 5.6 eV.", "The mean index rises by 0.3112 from 656 to 486 nm, for an Abbe number of 5.5, which doesn't count, since the crystal absorbs at or near those wavelengths.", "Sunlight (AM1.5G) offers 13.1 mA/cm² above the band gap of 2.07 eV, of which a film 500 nm thick on a mirror, with no reflection at its front, absorbs 7.1 by direct transitions. With only the radiative loss of a perfect absorber with that gap, a film's efficiency would be 11.5%. That is as uncertain as the absorption near the edge.", "The shift exceeds the gap that it corrects, so the strength of the absorption near the edge is uncertain. Where that absorption is strong, the index is uncertain too, even at long wavelengths. In a magnet one shift for all transitions is crude, and those within an ion's own shell, which colour many such crystals, are missing.", "The remaining notes are on the crystal's structure and ground state.", "The magnetic order is undecided, since the lowest states are too close to rank with confidence.", "The gap depends on the order: in r²SCAN+U and on the same k-points, another state, with opposed spins and no net moment, has a gap that is 0.24 eV wider."]}, "run_times": {"this_property": ["HSE06 single point with band energies (14 atoms, 48 k-points, bands at 5 k-points, spin-polarised): 31 s on 16 vCPUs (Intel Xeon).", "r²SCAN+U single point with independent-particle optics (14 atoms, 384 k-points, 96-point k-mesh for the optics, 120 bands, k·p interpolation between the k-points, spin-polarised): 28 s on 16 vCPUs (Intel Xeon).", "r²SCAN+U single point with independent-particle optics (14 atoms, 384 k-points, 1 k-point for the optics, 38 empty bands, spin-polarised): 32 s on 16 vCPUs (Intel Xeon).", "Together these used 24 vCPU-minutes."]}}